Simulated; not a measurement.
{"material": "HfOs on Si(001)", "family": "metallic compounds on silicon and germanium", "design": {"semiconductor": "Si", "face": "(001)", "contact": "HfOs"}, "name": "HfOs on Si(001)", "semiconductor": "Si", "semiconductor_face": "(001)", "contact": "HfOs", "contact_structure": "relaxed from COD 1523505", "contact_space_group": "Pm-3m", "spin": "none, so any magnetic order is left out", "terminating_element": null, "segregated_element": null, "method": "Periodic cells of alternating semiconductor and contact, each with two interfaces and its own orientation of the contact, which takes the strain. The learned potential PET-MAD chose each cell's endings and arrangement. Our DFT code then relaxed all but the semiconductor's middle in r²SCAN (PAW, 480 eV). A barrier joins r²SCAN's Fermi level to the bulk's HSE06 band edges through the electrostatic potential in that middle, with spin–orbit coupling in the valence edge. It and the interface energy are means of the cell's two interfaces. The interface energy is against the bulk semiconductor and the strained contact, whose strain energy is the learned potential's, at the chemical potentials given, which are in the middle of any range that is left free, and against the pure element for any added atoms. That with no reservoir has each cell at the potentials that favour it least, of those that the two crystals allow. A relaxation has settled once its forces are under 0.12 eV/Å and the next step promises under 0.03 eV, or once they are under 0.35 eV/Å and two steps have gained under 0.03 eV.", "check_against_measurements": {"summary": "This method failed its comparison with measurements on such contacts. Against published barriers of 12 compound contacts on Si and Ge, half of them sputtered nitrides and most with one reading, it was 0.30 eV off (root mean square). The difference between two contacts was 0.36 eV off, which is worse than the 0.26 eV of predicting none, and had the right sign in only 7 of 18 pairs that differ by 0.2 eV or more. Three of the nitrides, including the worst miss, had an amorphous layer at the interface, which the calculation lacks, but it fails without them too. SiGe and interface energies are unchecked. So these values are this method's, and aren't known to be a real contact's.", "properties": {}}, "notes": ["every interface is clean and at 0 K; the search lets the outer 3 to 4 Å of each crystal mix, which for a reactive metal can take up most or all of the contact, as that may be only 11 Å thick", "the search is short and can miss the lowest arrangement, and the barriers have no image lowering or band bending", "the k-mesh is shifted to leave out the zone's centre, so states at a band's very edge aren't sampled; a negative barrier means that the Fermi level lies in the band, and its size is rough", "VASP supplied the band edges' small steps from the k-mesh to the true extrema, and the spin–orbit shift"], "caution": "Some of these results are doubtful; see the notes after them.", "electron_barrier_eV": 0.33, "hole_barrier_eV": 0.79, "hse06_band_gap_eV": 1.12, "interface_energy_J_per_m2": 0.99, "interface_energy_with_no_reservoir_J_per_m2": 1.2, "values_are": "means over the cells", "cells_without_a_result": 0, "barrier_standard_error_eV": 0.12, "barrier_standard_error_is": "from the difference between a cell's two interfaces", "chemical_potentials_against_the_elements_eV": {"Si": 0.0, "Hf": -0.77, "Os": -0.77}, "cells": [{"contact_face": "(111)", "contact_strains_percent": [0.6, -3.2], "area_angstrom2": 88.8, "formula": "Hf31Os33Si107", "electron_barrier_eV": 0.46, "hole_barrier_eV": 0.66, "interface_energy_J_per_m2": 0.83, "rough_electron_barriers_at_the_semiconductors_upper_and_lower_faces_from_the_field_in_its_middle_eV": [0.13, 0.78], "k_mesh": [4, 2, 1], "largest_force_eV_per_angstrom": 0.065, "relaxation_settled": true, "thickest_mixed_layer_angstrom": 1.6, "contact_atoms": 64, "contact_atoms_over_3.6_angstrom_from_the_semiconductors": 35, "structure_from_the_learned_potential": {"lattice_angstrom": [[-7.693, 0.0, 0.0], [-3.846, -11.539, 0.0], [2.837, 5.431, 36.207]], "species": ["Hf", "Hf", "Hf", "Hf", "Hf", "Os", "Os", "Os", "Os", "Os", "Hf", "Hf", "Hf", "Hf", "Hf", "Os", "Os", "Os", "Os", "Si", "Si", "Si", "Si", "Si", "Si", "Si", "Si", "Si", "Si", "Si", "Si", "Si", "Si", "Si", "Si", "Si", "Si", "Si", "Si", "Si", "Si", "Si", "Si", "Si", "Si", "Si", "Si", "Si", "Si", "Si", "Si", "Si", "Si", "Si", "Si", "Si", "Si", "Si", "Si", "Si", "Si", "Si", "Si", "Si", "Si", "Si", "Si", "Si", "Si", "Si", "Si", "Si", "Si", "Si", "Si", "Si", "Si", "Si", "Si", "Si", "Si", "Si", "Si", "Si", "Si", "Si", "Si", "Si", "Si", "Si", "Si", "Si", "Si", "Si", "Si", "Si", "Si", "Si", "Si", "Si", "Si", "Si", "Si", "Si", "Si", "Si", "Si", "Si", "Si", "Si", "Si", "Si", "Si", "Si", "Si", "Si", "Si", "Si", "Si", "Si", "Si", "Hf", "Si", "Si", "Si", "Si", "Si", "Os", "Os", "Os", "Os", "Hf", "Hf", "Hf", "Hf", "Hf", "Os", "Os", "Os", "Os", "Os", "Hf", "Hf", "Hf", "Hf", "Hf", "Os", "Os", "Os", "Os", "Os", "Hf", "Hf", "Hf", "Hf", "Hf", "Os", "Os", "Os", "Os", "Os", "Hf", "Hf", "Hf", "Hf", "Hf", "Os", "Os", "Os", "Os", "Os"], "cartesian_positions_angstrom": [[-3.508, -4.404, -15.315], [-7.38, -2.103, -15.28], [-7.388, -11.335, -15.224], [-3.565, -9.002, -15.21], [-7.378, -6.7, -15.219], [-4.843, -2.052, -14.402], [-4.828, -6.754, -14.306], [-8.547, -4.407, -14.307], [-8.699, -8.954, -14.268], [-4.843, -11.385, -14.251], [-9.909, -11.252, -13.241], [-2.352, -2.35, -13.252], [-2.401, -6.418, -13.168], [-5.79, -4.437, -13.188], [-6.208, -9.145, -13.163], [-7.373, -2.106, -12.527], [-3.518, -8.974, -12.456], [-7.337, -6.69, -12.471], [-3.488, -0.104, -12.204], [-5.059, -2.06, -12.015], [-4.953, -7.075, -11.863], [-8.848, -8.545, -11.848], [-8.388, -4.198, -11.851], [-1.017, -0.009, -11.863], [-3.505, -3.78, -11.24], [-7.732, -10.053, -10.36], [-3.861, -9.983, -10.252], [-7.796, -5.81, -10.266], [-7.536, -1.423, -10.205], [-3.586, -1.575, -10.18], [-4.012, -5.725, -10.138], [-5.826, -9.623, -8.942], [-9.611, -9.806, -8.885], [-2.002, -5.889, -8.88], [-5.614, -1.78, -8.839], [-5.921, -5.672, -8.806], [-1.726, -1.853, -8.796], [-1.905, -3.88, -7.549], [-9.641, -7.811, -7.543], [-5.815, -7.688, -7.546], [-5.771, -3.749, -7.499], [-5.741, -11.477, -7.455], [-5.726, -0.002, -7.36], [-7.721, -7.71, -6.149], [-7.697, -3.836, -6.136], [-3.873, -7.712, -6.162], [-3.829, -3.836, -6.148], [-3.795, 0.004, -6.076], [0.009, 0.009, -6.085], [-7.693, -5.77, -4.76], [-7.693, -1.923, -4.76], [-3.846, -5.77, -4.76], [-3.846, -1.923, -4.76], [-7.693, -9.616, -4.76], [-3.846, -9.616, -4.76], [-5.77, -9.616, -3.4], [-5.77, -5.77, -3.4], [-9.616, -9.616, -3.4], [-1.923, -5.77, -3.4], [-1.923, -1.923, -3.4], [-5.77, -1.923, -3.4], [-5.77, -7.693, -2.04], [-5.77, -3.846, -2.04], [-9.616, -7.693, -2.04], [-1.923, -3.846, -2.04], [-1.923, 0.0, -2.04], [-5.77, 0.0, -2.04], [0.0, 0.0, -0.68], [-3.846, -7.693, -0.68], [-3.846, 0.0, -0.68], [-7.693, -7.693, -0.68], [-7.693, -3.846, -0.68], [-3.846, -3.846, -0.68], [-3.846, -9.616, 0.68], [-3.846, -5.77, 0.68], [-7.693, -9.616, 0.68], [-7.693, -5.77, 0.68], [-7.693, -1.923, 0.68], [-3.846, -1.923, 0.68], [-5.77, -1.923, 2.04], [-9.616, -9.616, 2.04], [-1.923, -1.923, 2.04], [-5.77, -9.616, 2.04], [-5.77, -5.77, 2.04], [-1.923, -5.77, 2.04], [-5.77, 0.0, 3.4], [-9.616, -7.693, 3.4], [-1.923, 0.0, 3.4], [-5.77, -7.693, 3.4], [-5.77, -3.846, 3.4], [-1.923, -3.846, 3.4], [-3.846, -3.846, 4.76], [-3.846, 0.0, 4.76], [-7.693, -3.846, 4.76], [0.0, 0.0, 4.76], [-3.846, -7.693, 4.76], [-7.693, -7.693, 4.76], [-3.882, -1.93, 6.165], [-7.7, -9.603, 6.136], [-7.656, -1.938, 6.168], [-3.849, -9.612, 6.141], [-3.896, -5.773, 6.085], [-7.649, -5.771, 6.05], [-9.594, -5.816, 7.284], [-5.805, -5.775, 7.48], [-9.618, -9.577, 7.501], [-1.924, -1.96, 7.493], [-5.779, -9.544, 7.529], [-5.764, -1.925, 7.624], [-1.921, -4.049, 8.762], [-9.608, -7.589, 8.773], [-5.832, -11.492, 8.832], [-9.628, -11.445, 8.906], [-5.76, -3.935, 8.948], [-5.791, -7.633, 8.946], [-3.798, -7.085, 10.102], [-3.815, -4.645, 10.121], [-7.71, -4.217, 10.24], [-7.767, -7.539, 10.258], [-3.826, -11.389, 10.324], [-3.968, -0.144, 10.394], [-1.748, -1.918, 10.438], [-6.927, -10.05, 11.833], [-6.948, -1.584, 11.869], [-3.077, -8.441, 11.913], [-7.477, -5.854, 11.972], [-3.184, -3.48, 12.051], [-4.497, -1.455, 12.435], [-4.536, -10.428, 12.435], [-8.386, -3.588, 12.533], [-8.374, -8.132, 12.52], [-9.569, -10.598, 13.195], [-5.65, -7.976, 13.247], [-5.716, -3.787, 13.288], [-2.215, -5.905, 13.331], [-1.93, -1.209, 13.416], [-7.046, -10.436, 14.267], [-7.048, -1.334, 14.292], [-7.158, -5.896, 14.356], [-3.202, -8.243, 14.35], [-3.217, -3.573, 14.422], [-4.511, -1.283, 15.257], [-4.474, -10.487, 15.252], [-8.347, -8.202, 15.277], [-8.356, -3.602, 15.327], [-4.544, -5.894, 15.354], [-9.624, -10.525, 16.167], [-5.791, -8.2, 16.172], [-9.669, -5.904, 16.208], [-5.804, -3.591, 16.204], [-1.943, -1.268, 16.205], [-3.254, -3.584, 17.22], [-7.072, -1.276, 17.174], [-7.072, -10.511, 17.154], [-3.232, -8.211, 17.186], [-7.112, -5.893, 17.198], [-4.522, -1.285, 18.123], [-4.508, -10.513, 18.106], [-8.37, -8.208, 18.111], [-4.543, -5.896, 18.138], [-8.383, -3.581, 18.142], [-9.672, -5.892, 19.095], [-5.828, -3.576, 19.096], [-1.964, -1.28, 19.065], [-9.628, -10.523, 19.052], [-5.811, -8.199, 19.042], [-3.28, -3.603, 20.08], [-7.101, -1.273, 20.067], [-7.071, -10.518, 20.033], [-3.253, -8.21, 20.033], [-7.118, -5.871, 20.065]]}, "structure_relaxed_in_r2scan": {"lattice_angstrom": [[-7.693, 0.0, 0.0], [-3.846, -11.539, 0.0], [2.818, 5.44, 36.233]], "species": ["Hf", "Hf", "Hf", "Hf", "Hf", "Os", "Os", "Os", "Os", "Os", "Hf", "Hf", "Hf", "Hf", "Hf", "Os", "Os", "Os", "Os", "Si", "Si", "Si", "Si", "Si", "Si", "Si", "Si", "Si", "Si", "Si", "Si", "Si", "Si", "Si", "Si", "Si", "Si", "Si", "Si", "Si", "Si", "Si", "Si", "Si", "Si", "Si", "Si", "Si", "Si", "Si", "Si", "Si", "Si", "Si", "Si", "Si", "Si", "Si", "Si", "Si", "Si", "Si", "Si", "Si", "Si", "Si", "Si", "Si", "Si", "Si", "Si", "Si", "Si", "Si", "Si", "Si", "Si", "Si", "Si", "Si", "Si", "Si", "Si", "Si", "Si", "Si", "Si", "Si", "Si", "Si", "Si", "Si", "Si", "Si", "Si", "Si", "Si", "Si", "Si", "Si", "Si", "Si", "Si", "Si", "Si", "Si", "Si", "Si", "Si", "Si", "Si", "Si", "Si", "Si", "Si", "Si", "Si", "Si", "Si", "Si", "Si", "Hf", "Si", "Si", "Si", "Si", "Si", "Os", "Os", "Os", "Os", "Hf", "Hf", "Hf", "Hf", "Hf", "Os", "Os", "Os", "Os", "Os", "Hf", "Hf", "Hf", "Hf", "Hf", "Os", "Os", "Os", "Os", "Os", "Hf", "Hf", "Hf", "Hf", "Hf", "Os", "Os", "Os", "Os", "Os", "Hf", "Hf", "Hf", "Hf", "Hf", "Os", "Os", "Os", "Os", "Os"], "cartesian_positions_angstrom": [[-3.466, -4.414, -15.294], [-7.353, -2.105, -15.289], [-7.349, -11.332, -15.208], [-3.515, -9.012, -15.222], [-7.33, -6.698, -15.236], [-4.786, -2.094, -14.448], [-4.754, -6.732, -14.328], [-8.544, -4.405, -14.334], [-8.624, -8.986, -14.306], [-4.8, -11.377, -14.279], [-9.858, -11.254, -13.243], [-2.322, -2.365, -13.227], [-2.307, -6.488, -13.189], [-5.747, -4.431, -13.204], [-6.139, -9.132, -13.16], [-7.336, -2.112, -12.543], [-3.434, -8.969, -12.482], [-7.258, -6.712, -12.508], [-3.454, -0.102, -12.218], [-5.03, -2.034, -12.04], [-4.895, -7.068, -11.871], [-8.763, -8.589, -11.837], [-8.262, -4.235, -11.892], [-0.966, -0.01, -11.862], [-3.58, -3.699, -11.197], [-7.707, -10.077, -10.322], [-3.837, -9.928, -10.27], [-7.817, -5.826, -10.292], [-7.583, -1.502, -10.208], [-3.636, -1.505, -10.136], [-4.022, -5.695, -10.134], [-5.796, -9.61, -8.946], [-9.599, -9.826, -8.869], [-2.002, -5.906, -8.893], [-5.658, -1.749, -8.823], [-5.947, -5.684, -8.814], [-1.766, -1.869, -8.799], [-1.923, -3.897, -7.551], [-9.651, -7.816, -7.541], [-5.82, -7.687, -7.54], [-5.792, -3.753, -7.509], [-5.734, -11.48, -7.462], [-5.764, 0.003, -7.326], [-7.728, -7.71, -6.148], [-7.712, -3.834, -6.138], [-3.877, -7.713, -6.158], [-3.846, -3.838, -6.153], [-3.799, 0.004, -6.083], [-0.016, 0.01, -6.062], [-7.693, -5.77, -4.76], [-7.693, -1.923, -4.76], [-3.846, -5.77, -4.76], [-3.846, -1.923, -4.76], [-7.693, -9.616, -4.76], [-3.846, -9.616, -4.76], [-5.77, -9.616, -3.4], [-5.77, -5.77, -3.4], [-9.616, -9.616, -3.4], [-1.923, -5.77, -3.4], [-1.923, -1.923, -3.4], [-5.77, -1.923, -3.4], [-5.77, -7.693, -2.04], [-5.77, -3.846, -2.04], [-9.616, -7.693, -2.04], [-1.923, -3.846, -2.04], [-1.923, 0.0, -2.04], [-5.77, 0.0, -2.04], [0.0, 0.0, -0.68], [-3.846, -7.693, -0.68], [-3.846, 0.0, -0.68], [-7.693, -7.693, -0.68], [-7.693, -3.846, -0.68], [-3.846, -3.846, -0.68], [-3.846, -9.616, 0.68], [-3.846, -5.77, 0.68], [-7.693, -9.616, 0.68], [-7.693, -5.77, 0.68], [-7.693, -1.923, 0.68], [-3.846, -1.923, 0.68], [-5.77, -1.923, 2.04], [-9.616, -9.616, 2.04], [-1.923, -1.923, 2.04], [-5.77, -9.616, 2.04], [-5.77, -5.77, 2.04], [-1.923, -5.77, 2.04], [-5.77, 0.0, 3.4], [-9.616, -7.693, 3.4], [-1.923, 0.0, 3.4], [-5.77, -7.693, 3.4], [-5.77, -3.846, 3.4], [-1.923, -3.846, 3.4], [-3.846, -3.846, 4.76], [-3.846, 0.0, 4.76], [-7.693, -3.846, 4.76], [0.0, 0.0, 4.76], [-3.846, -7.693, 4.76], [-7.693, -7.693, 4.76], [-3.889, -1.925, 6.16], [-7.693, -9.604, 6.144], [-7.654, -1.935, 6.163], [-3.846, -9.614, 6.144], [-3.909, -5.774, 6.081], [-7.645, -5.77, 6.049], [-9.602, -5.842, 7.268], [-5.806, -5.765, 7.492], [-9.615, -9.591, 7.509], [-1.922, -1.937, 7.476], [-5.77, -9.543, 7.54], [-5.77, -1.905, 7.624], [-1.866, -4.039, 8.696], [-9.593, -7.601, 8.775], [-5.848, -11.499, 8.842], [-9.646, -11.443, 8.939], [-5.767, -3.907, 8.944], [-5.785, -7.624, 8.964], [-3.773, -7.051, 10.101], [-3.776, -4.587, 10.069], [-7.745, -4.226, 10.214], [-7.764, -7.517, 10.282], [-3.859, -11.416, 10.373], [-3.96, -0.118, 10.425], [-1.778, -1.967, 10.435], [-6.923, -10.021, 11.828], [-6.924, -1.635, 11.869], [-3.089, -8.419, 11.934], [-7.389, -5.856, 11.997], [-3.213, -3.506, 12.066], [-4.507, -1.451, 12.462], [-4.55, -10.4, 12.46], [-8.381, -3.559, 12.531], [-8.39, -8.136, 12.529], [-9.586, -10.589, 13.208], [-5.681, -7.967, 13.254], [-5.739, -3.783, 13.313], [-2.17, -5.884, 13.34], [-1.931, -1.208, 13.409], [-7.056, -10.447, 14.288], [-7.043, -1.318, 14.326], [-7.15, -5.889, 14.403], [-3.228, -8.192, 14.365], [-3.231, -3.575, 14.447], [-4.509, -1.265, 15.282], [-4.485, -10.482, 15.266], [-8.355, -8.199, 15.3], [-8.358, -3.582, 15.349], [-4.54, -5.89, 15.347], [-9.626, -10.512, 16.18], [-5.791, -8.187, 16.194], [-9.671, -5.888, 16.233], [-5.799, -3.577, 16.236], [-1.936, -1.251, 16.22], [-3.242, -3.577, 17.243], [-7.066, -1.266, 17.191], [-7.066, -10.5, 17.171], [-3.231, -8.198, 17.209], [-7.097, -5.883, 17.221], [-4.508, -1.272, 18.13], [-4.5, -10.503, 18.107], [-8.362, -8.196, 18.116], [-4.529, -5.887, 18.154], [-8.37, -3.572, 18.148], [-9.663, -5.884, 19.116], [-5.809, -3.573, 19.111], [-1.95, -1.273, 19.081], [-9.625, -10.511, 19.065], [-5.801, -8.192, 19.056], [-3.249, -3.593, 20.077], [-7.078, -1.264, 20.058], [-7.06, -10.508, 20.01], [-3.241, -8.201, 20.02], [-7.102, -5.862, 20.063]]}}, {"contact_face": "(110)", "contact_strains_percent": [2.7, -3.2], "area_angstrom2": 88.8, "formula": "Hf38Os36Si106", "electron_barrier_eV": 0.14, "hole_barrier_eV": 0.98, "interface_energy_J_per_m2": 1.19, "k_mesh": [6, 2, 1], "largest_force_eV_per_angstrom": 0.094, "relaxation_settled": true, "thickest_mixed_layer_angstrom": 0.7, "contact_atoms": 74, "contact_atoms_over_3.6_angstrom_from_the_semiconductors": 48, "structure_from_the_learned_potential": {"lattice_angstrom": [[3.846, 3.846, 0.0], [-11.539, 11.539, 0.0], [-2.42, 5.84, 37.763]], "species": ["Hf", "Hf", "Hf", "Hf", "Hf", "Hf", "Os", "Os", "Os", "Os", "Os", "Os", "Os", "Os", "Os", "Os", "Hf", "Hf", "Hf", "Hf", "Os", "Os", "Hf", "Hf", "Si", "Si", "Si", "Si", "Si", "Si", "Hf", "Si", "Si", "Si", "Si", "Si", "Si", "Si", "Si", "Si", "Si", "Si", "Si", "Si", "Si", "Si", "Si", "Si", "Si", "Si", "Si", "Si", "Si", "Si", "Si", "Si", "Si", "Si", "Si", "Si", "Si", "Si", "Si", "Si", "Si", "Si", "Si", "Si", "Si", "Si", "Si", "Si", "Si", "Si", "Si", "Si", "Si", "Si", "Si", "Si", "Si", "Si", "Si", "Si", "Si", "Si", "Si", "Si", "Si", "Si", "Si", "Si", "Si", "Si", "Si", "Si", "Si", "Si", "Si", "Si", "Si", "Si", "Si", "Si", "Si", "Si", "Si", "Si", "Si", "Si", "Si", "Si", "Si", "Si", "Si", "Si", "Si", "Si", "Si", "Si", "Si", "Si", "Si", "Si", "Si", "Hf", "Si", "Si", "Si", "Si", "Si", "Si", "Hf", "Hf", "Os", "Os", "Hf", "Hf", "Hf", "Hf", "Os", "Os", "Os", "Os", "Os", "Os", "Os", "Os", "Os", "Os", "Hf", "Hf", "Hf", "Hf", "Hf", "Hf", "Hf", "Os", "Hf", "Os", "Hf", "Os", "Hf", "Os", "Hf", "Os", "Hf", "Os", "Hf", "Os", "Hf", "Os", "Hf", "Os", "Hf", "Os", "Hf", "Os", "Hf", "Os"], "cartesian_positions_angstrom": [[-6.991, 11.941, -15.54], [-3.755, 11.337, -15.544], [-4.366, 6.889, -15.467], [-10.209, 12.602, -15.432], [-1.163, 6.26, -15.364], [2.012, 5.582, -15.33], [-8.915, 10.014, -15.471], [-5.681, 9.415, -15.469], [-2.447, 8.817, -15.403], [-8.269, 14.528, -15.386], [-3.084, 4.327, -15.296], [0.079, 3.667, -15.291], [-8.576, 12.187, -13.27], [-5.4, 11.615, -13.253], [-5.98, 7.237, -13.196], [-2.712, 6.626, -13.103], [-7.342, 9.677, -13.163], [-6.706, 14.121, -13.118], [-4.052, 9.17, -13.124], [1.693, 3.266, -13.038], [0.379, 5.914, -12.993], [-0.166, 1.385, -13.015], [-4.662, 4.753, -12.96], [-1.519, 3.961, -12.927], [-6.948, 11.713, -11.448], [-3.786, 11.375, -11.395], [-4.36, 7.183, -11.348], [-1.21, 6.561, -11.167], [3.189, 4.011, -10.971], [0.781, 4.877, -10.855], [-9.554, 11.904, -10.765], [0.123, 2.502, -10.526], [-7.566, 9.633, -10.173], [-3.961, 9.362, -10.121], [-4.204, 5.229, -10.104], [-7.388, 13.57, -10.087], [-1.779, 1.951, -9.081], [-2.13, 5.762, -9.06], [2.037, 2.087, -8.82], [-5.774, 9.592, -8.728], [-2.117, 9.48, -8.704], [-9.413, 9.712, -8.7], [-1.925, 3.862, -7.649], [1.992, 4.005, -7.514], [-2.021, 7.548, -7.454], [-9.561, 11.667, -7.429], [-5.812, 7.63, -7.442], [-5.72, 11.556, -7.444], [-7.687, 7.692, -6.074], [-7.641, 11.567, -6.1], [-3.848, 3.824, -6.187], [-3.894, 7.662, -6.084], [-11.516, 11.553, -6.113], [-0.008, 3.862, -6.195], [-7.693, 9.616, -4.76], [-7.693, 13.462, -4.76], [-3.846, 5.77, -4.76], [-3.846, 9.616, -4.76], [0.0, 1.923, -4.76], [0.0, 5.77, -4.76], [-5.77, 5.77, -3.4], [-5.77, 9.616, -3.4], [-1.923, 1.923, -3.4], [-1.923, 5.77, -3.4], [-9.616, 9.616, -3.4], [-9.616, 13.462, -3.4], [-5.77, 7.693, -2.04], [-5.77, 11.539, -2.04], [-1.923, 3.846, -2.04], [-1.923, 7.693, -2.04], [-9.616, 11.539, -2.04], [1.923, 3.846, -2.04], [-3.846, 3.846, -0.68], [-3.846, 7.693, -0.68], [-11.539, 11.539, -0.68], [0.0, 3.846, -0.68], [-7.693, 7.693, -0.68], [-7.693, 11.539, -0.68], [-3.846, 5.77, 0.68], [-3.846, 9.616, 0.68], [0.0, 1.923, 0.68], [0.0, 5.77, 0.68], [-7.693, 9.616, 0.68], [-7.693, 13.462, 0.68], [-1.923, 1.923, 2.04], [-1.923, 5.77, 2.04], [-9.616, 9.616, 2.04], [-9.616, 13.462, 2.04], [-5.77, 5.77, 2.04], [-5.77, 9.616, 2.04], [-1.923, 3.846, 3.4], [-1.923, 7.693, 3.4], [-9.616, 11.539, 3.4], [1.923, 3.846, 3.4], [-5.77, 7.693, 3.4], [-5.77, 11.539, 3.4], [-11.539, 11.539, 4.76], [0.0, 3.846, 4.76], [-7.693, 7.693, 4.76], [-7.693, 11.539, 4.76], [-3.846, 3.846, 4.76], [-3.846, 7.693, 4.76], [0.009, 1.908, 6.193], [-0.023, 5.756, 6.113], [-7.645, 9.647, 6.084], [-7.691, 13.484, 6.186], [-3.896, 5.742, 6.1], [-3.853, 9.618, 6.073], [-1.973, 9.601, 7.44], [-5.727, 9.68, 7.44], [-1.977, 5.642, 7.431], [-9.519, 9.76, 7.452], [1.856, 5.606, 7.511], [1.926, 1.907, 7.645], [-2.128, 7.598, 8.695], [-5.576, 11.676, 8.702], [-5.765, 7.718, 8.726], [-2.033, 3.679, 8.813], [-9.411, 11.546, 9.053], [1.779, 3.816, 9.078], [-0.301, 7.577, 10.073], [-7.341, 12.08, 10.097], [-7.579, 7.947, 10.117], [-3.973, 7.672, 10.168], [-0.126, 3.268, 10.525], [-1.984, 5.397, 10.77], [-0.788, 0.892, 10.851], [0.665, 5.605, 10.967], [-10.328, 10.754, 11.162], [-7.18, 10.127, 11.341], [-3.907, 9.776, 11.39], [-4.593, 5.589, 11.444], [1.522, 1.809, 12.927], [-6.873, 12.558, 12.955], [0.167, 4.393, 13.011], [3.468, 3.709, 12.989], [-1.691, 2.511, 13.037], [-7.486, 8.141, 13.122], [-0.989, 7.037, 13.117], [-4.199, 7.633, 13.161], [-8.826, 10.688, 13.102], [-5.557, 10.078, 13.194], [-2.294, 9.546, 13.25], [-2.962, 5.126, 13.268], [-0.077, 2.107, 15.288], [-8.452, 12.987, 15.293], [0.579, 6.632, 15.385], [-5.243, 12.343, 15.401], [-5.856, 7.898, 15.467], [-2.622, 7.299, 15.469], [1.836, 4.04, 15.331], [-10.375, 11.055, 15.363], [-1.329, 4.712, 15.434], [-7.173, 10.426, 15.466], [-3.937, 9.823, 15.545], [-4.548, 5.373, 15.541], [-7.464, 8.217, 17.784], [-5.543, 10.138, 17.787], [-4.252, 7.592, 17.81], [-2.327, 9.513, 17.812], [-6.827, 12.689, 17.701], [-8.751, 10.767, 17.706], [-1.684, 2.433, 17.676], [0.242, 4.358, 17.681], [1.512, 1.787, 17.642], [3.434, 3.709, 17.648], [-1.043, 6.94, 17.754], [-2.96, 5.014, 17.758], [-3.93, 9.829, 20.122], [-5.852, 7.906, 20.113], [-4.58, 5.336, 20.088], [-2.659, 7.258, 20.082], [-7.131, 10.466, 20.063], [-5.206, 12.387, 20.056], [1.832, 4.025, 19.954], [-0.091, 2.102, 19.951], [-10.341, 11.093, 19.98], [-8.414, 13.016, 19.975], [-1.376, 4.675, 20.011], [0.542, 6.6, 20.005]]}, "structure_relaxed_in_r2scan": {"lattice_angstrom": [[3.846, 3.846, 0.0], [-11.539, 11.539, 0.0], [-2.417, 5.856, 37.722]], "species": ["Hf", "Hf", "Hf", "Hf", "Hf", "Hf", "Os", "Os", "Os", "Os", "Os", "Os", "Os", "Os", "Os", "Os", "Hf", "Hf", "Hf", "Hf", "Os", "Os", "Hf", "Hf", "Si", "Si", "Si", "Si", "Si", "Si", "Hf", "Si", "Si", "Si", "Si", "Si", "Si", "Si", "Si", "Si", "Si", "Si", "Si", "Si", "Si", "Si", "Si", "Si", "Si", "Si", "Si", "Si", "Si", "Si", "Si", "Si", "Si", "Si", "Si", "Si", "Si", "Si", "Si", "Si", "Si", "Si", "Si", "Si", "Si", "Si", "Si", "Si", "Si", "Si", "Si", "Si", "Si", "Si", "Si", "Si", "Si", "Si", "Si", "Si", "Si", "Si", "Si", "Si", "Si", "Si", "Si", "Si", "Si", "Si", "Si", "Si", "Si", "Si", "Si", "Si", "Si", "Si", "Si", "Si", "Si", "Si", "Si", "Si", "Si", "Si", "Si", "Si", "Si", "Si", "Si", "Si", "Si", "Si", "Si", "Si", "Si", "Si", "Si", "Si", "Si", "Hf", "Si", "Si", "Si", "Si", "Si", "Si", "Hf", "Hf", "Os", "Os", "Hf", "Hf", "Hf", "Hf", "Os", "Os", "Os", "Os", "Os", "Os", "Os", "Os", "Os", "Os", "Hf", "Hf", "Hf", "Hf", "Hf", "Hf", "Hf", "Os", "Hf", "Os", "Hf", "Os", "Hf", "Os", "Hf", "Os", "Hf", "Os", "Hf", "Os", "Hf", "Os", "Hf", "Os", "Hf", "Os", "Hf", "Os", "Hf", "Os"], "cartesian_positions_angstrom": [[-6.988, 11.945, -15.517], [-3.754, 11.332, -15.529], [-4.378, 6.868, -15.454], [-10.199, 12.59, -15.422], [-1.171, 6.238, -15.363], [2.018, 5.565, -15.321], [-8.907, 10.015, -15.445], [-5.68, 9.411, -15.438], [-2.457, 8.798, -15.379], [-8.267, 14.519, -15.374], [-3.093, 4.306, -15.287], [0.082, 3.642, -15.288], [-8.563, 12.195, -13.223], [-5.406, 11.613, -13.218], [-5.977, 7.216, -13.161], [-2.727, 6.589, -13.1], [-7.338, 9.678, -13.131], [-6.697, 14.133, -13.096], [-4.049, 9.158, -13.109], [1.698, 3.274, -13.048], [0.359, 5.924, -13.0], [-0.169, 1.402, -12.975], [-4.665, 4.722, -12.922], [-1.531, 3.946, -12.932], [-6.921, 11.72, -11.414], [-3.787, 11.366, -11.38], [-4.371, 7.184, -11.334], [-1.247, 6.487, -11.2], [3.145, 4.044, -10.926], [0.729, 4.853, -10.837], [-9.578, 11.877, -10.715], [0.114, 2.512, -10.54], [-7.593, 9.614, -10.195], [-3.95, 9.367, -10.137], [-4.172, 5.266, -10.099], [-7.428, 13.601, -10.13], [-1.796, 1.957, -9.09], [-2.124, 5.785, -9.034], [2.019, 2.103, -8.82], [-5.786, 9.591, -8.75], [-2.103, 9.497, -8.706], [-9.448, 9.679, -8.718], [-1.922, 3.868, -7.645], [1.979, 4.011, -7.511], [-2.004, 7.57, -7.441], [-9.566, 11.657, -7.455], [-5.813, 7.639, -7.438], [-5.73, 11.545, -7.435], [-7.688, 7.691, -6.073], [-7.657, 11.564, -6.103], [-3.84, 3.836, -6.18], [-3.89, 7.663, -6.085], [-11.516, 11.551, -6.124], [-0.013, 3.86, -6.188], [-7.693, 9.616, -4.76], [-7.693, 13.462, -4.76], [-3.846, 5.77, -4.76], [-3.846, 9.616, -4.76], [0.0, 1.923, -4.76], [0.0, 5.77, -4.76], [-5.77, 5.77, -3.4], [-5.77, 9.616, -3.4], [-1.923, 1.923, -3.4], [-1.923, 5.77, -3.4], [-9.616, 9.616, -3.4], [-9.616, 13.462, -3.4], [-5.77, 7.693, -2.04], [-5.77, 11.539, -2.04], [-1.923, 3.846, -2.04], [-1.923, 7.693, -2.04], [-9.616, 11.539, -2.04], [1.923, 3.846, -2.04], [-3.846, 3.846, -0.68], [-3.846, 7.693, -0.68], [-11.539, 11.539, -0.68], [0.0, 3.846, -0.68], [-7.693, 7.693, -0.68], [-7.693, 11.539, -0.68], [-3.846, 5.77, 0.68], [-3.846, 9.616, 0.68], [0.0, 1.923, 0.68], [0.0, 5.77, 0.68], [-7.693, 9.616, 0.68], [-7.693, 13.462, 0.68], [-1.923, 1.923, 2.04], [-1.923, 5.77, 2.04], [-9.616, 9.616, 2.04], [-9.616, 13.462, 2.04], [-5.77, 5.77, 2.04], [-5.77, 9.616, 2.04], [-1.923, 3.846, 3.4], [-1.923, 7.693, 3.4], [-9.616, 11.539, 3.4], [1.923, 3.846, 3.4], [-5.77, 7.693, 3.4], [-5.77, 11.539, 3.4], [-11.539, 11.539, 4.76], [0.0, 3.846, 4.76], [-7.693, 7.693, 4.76], [-7.693, 11.539, 4.76], [-3.846, 3.846, 4.76], [-3.846, 7.693, 4.76], [0.01, 1.909, 6.189], [-0.026, 5.758, 6.124], [-7.651, 9.646, 6.086], [-7.702, 13.473, 6.18], [-3.885, 5.745, 6.103], [-3.852, 9.618, 6.074], [-1.965, 9.611, 7.436], [-5.728, 9.67, 7.439], [-1.976, 5.653, 7.455], [-9.537, 9.738, 7.441], [1.864, 5.603, 7.512], [1.919, 1.901, 7.646], [-2.095, 7.63, 8.72], [-5.592, 11.658, 8.708], [-5.756, 7.718, 8.752], [-2.022, 3.667, 8.817], [-9.42, 11.522, 9.035], [1.791, 3.811, 9.093], [-0.268, 7.551, 10.129], [-7.371, 12.042, 10.1], [-7.592, 7.941, 10.14], [-3.95, 7.693, 10.199], [-0.118, 3.257, 10.542], [-1.965, 5.425, 10.72], [-0.737, 0.917, 10.84], [0.697, 5.573, 10.933], [-10.295, 10.825, 11.203], [-7.173, 10.125, 11.338], [-3.91, 9.789, 11.384], [-4.621, 5.587, 11.418], [1.527, 1.825, 12.937], [-6.878, 12.588, 12.927], [0.167, 4.369, 12.983], [3.484, 3.694, 13.004], [-1.701, 2.498, 13.053], [-7.494, 8.151, 13.114], [-1.0, 7.021, 13.1], [-4.205, 7.631, 13.136], [-8.816, 10.72, 13.104], [-5.566, 10.093, 13.166], [-2.291, 9.542, 13.223], [-2.982, 5.116, 13.23], [-0.086, 2.127, 15.295], [-8.45, 13.003, 15.293], [0.57, 6.637, 15.38], [-5.24, 12.357, 15.385], [-5.863, 7.898, 15.444], [-2.636, 7.294, 15.451], [1.824, 4.051, 15.327], [-10.372, 11.071, 15.369], [-1.343, 4.718, 15.428], [-7.165, 10.44, 15.46], [-3.943, 9.823, 15.534], [-4.555, 5.364, 15.523], [-7.466, 8.218, 17.76], [-5.547, 10.141, 17.761], [-4.258, 7.586, 17.78], [-2.336, 9.511, 17.782], [-6.827, 12.698, 17.687], [-8.755, 10.776, 17.69], [-1.684, 2.44, 17.663], [0.24, 4.366, 17.669], [1.513, 1.802, 17.635], [3.435, 3.723, 17.641], [-1.047, 6.944, 17.736], [-2.963, 5.018, 17.735], [-3.933, 9.823, 20.094], [-5.856, 7.902, 20.089], [-4.584, 5.339, 20.066], [-2.661, 7.259, 20.061], [-7.133, 10.466, 20.042], [-5.205, 12.388, 20.039], [1.837, 4.038, 19.949], [-0.085, 2.114, 19.948], [-10.341, 11.1, 19.969], [-8.413, 13.023, 19.968], [-1.374, 4.681, 19.993], [0.542, 6.608, 19.995]]}}, {"contact_face": "(110)", "contact_strains_percent": [4.3, -4.7], "area_angstrom2": 74.0, "formula": "Hf31Os27Si87", "electron_barrier_eV": 0.4, "hole_barrier_eV": 0.72, "interface_energy_J_per_m2": 0.95, "rough_electron_barriers_at_the_semiconductors_upper_and_lower_faces_from_the_field_in_its_middle_eV": [0.54, 0.26], "k_mesh": [6, 2, 1], "largest_force_eV_per_angstrom": 0.083, "relaxation_settled": true, "thickest_mixed_layer_angstrom": 2.2, "contact_atoms": 58, "contact_atoms_over_3.6_angstrom_from_the_semiconductors": 30, "structure_from_the_learned_potential": {"lattice_angstrom": [[3.846, 3.846, 0.0], [-11.539, 7.693, 0.0], [4.461, -1.26, 36.556]], "species": ["Hf", "Hf", "Hf", "Hf", "Os", "Hf", "Os", "Os", "Os", "Os", "Os", "Os", "Hf", "Os", "Hf", "Os", "Hf", "Hf", "Hf", "Os", "Si", "Si", "Si", "Si", "Hf", "Si", "Si", "Si", "Si", "Si", "Si", "Si", "Si", "Si", "Si", "Si", "Si", "Si", "Si", "Si", "Si", "Si", "Si", "Si", "Si", "Si", "Si", "Si", "Si", "Si", "Si", "Si", "Si", "Si", "Si", "Si", "Si", "Si", "Si", "Si", "Si", "Si", "Si", "Si", "Si", "Si", "Si", "Si", "Si", "Si", "Si", "Si", "Si", "Si", "Si", "Si", "Si", "Si", "Si", "Si", "Si", "Si", "Si", "Si", "Si", "Si", "Si", "Si", "Si", "Si", "Si", "Si", "Si", "Si", "Si", "Si", "Si", "Si", "Si", "Si", "Si", "Si", "Si", "Os", "Si", "Hf", "Hf", "Hf", "Hf", "Hf", "Si", "Os", "Si", "Si", "Si", "Os", "Os", "Os", "Os", "Hf", "Os", "Hf", "Hf", "Hf", "Hf", "Os", "Os", "Os", "Os", "Os", "Hf", "Hf", "Hf", "Hf", "Hf", "Os", "Os", "Os", "Os", "Os", "Hf", "Hf", "Hf", "Hf", "Hf"], "cartesian_positions_angstrom": [[-3.304, 3.985, -15.373], [-0.19, 3.23, -15.328], [-8.638, 10.175, -15.232], [-6.403, 4.787, -15.255], [-1.372, 5.903, -15.302], [-5.575, 9.405, -15.159], [1.726, 5.163, -15.258], [-4.456, 6.696, -15.222], [-10.565, 8.251, -15.167], [-7.501, 7.488, -15.115], [-1.767, 3.613, -13.106], [-4.832, 4.318, -13.107], [-2.933, 6.218, -13.008], [1.366, 2.912, -12.994], [0.151, 5.53, -13.004], [-7.172, 9.823, -12.9], [-0.56, 1.013, -12.858], [-5.904, 7.053, -12.828], [-9.049, 7.842, -12.797], [-3.969, 9.009, -12.807], [-3.301, 3.752, -11.279], [-0.24, 3.45, -11.239], [-8.728, 10.503, -11.047], [-6.936, 8.736, -10.776], [-2.209, 7.956, -10.718], [-7.709, 6.323, -10.563], [-3.714, 5.788, -10.214], [-0.005, 5.584, -10.047], [-0.248, 1.453, -10.021], [-5.632, 9.631, -9.02], [1.815, 1.945, -8.987], [-5.726, 5.954, -8.909], [-1.915, 5.785, -8.709], [-2.025, 1.846, -8.63], [-9.597, 7.7, -7.618], [-5.759, 3.952, -7.495], [-5.698, 7.814, -7.504], [1.871, 3.738, -7.409], [-1.929, 3.838, -7.402], [3.874, 3.83, -6.159], [-3.82, 7.704, -6.115], [-7.688, 7.7, -6.182], [-0.015, 3.829, -6.063], [-3.859, 3.868, -6.106], [0.0, 1.923, -4.76], [-7.693, 5.77, -4.76], [-7.693, 9.616, -4.76], [0.0, 5.77, -4.76], [-3.846, 5.77, -4.76], [-5.77, 9.616, -3.4], [-1.923, 5.77, -3.4], [-5.77, 5.77, -3.4], [1.923, 1.923, -3.4], [-1.923, 1.923, -3.4], [-9.616, 7.693, -2.04], [-1.923, 7.693, -2.04], [-5.77, 7.693, -2.04], [1.923, 3.846, -2.04], [-1.923, 3.846, -2.04], [-3.846, 7.693, -0.68], [0.0, 3.846, -0.68], [-3.846, 3.846, -0.68], [-7.693, 7.693, -0.68], [3.846, 3.846, -0.68], [-7.693, 5.77, 0.68], [0.0, 5.77, 0.68], [-3.846, 5.77, 0.68], [-7.693, 9.616, 0.68], [0.0, 1.923, 0.68], [-1.923, 5.77, 2.04], [1.923, 1.923, 2.04], [-1.923, 1.923, 2.04], [-5.77, 5.77, 2.04], [-5.77, 9.616, 2.04], [-1.923, 7.693, 3.4], [1.923, 3.846, 3.4], [-1.923, 3.846, 3.4], [-5.77, 7.693, 3.4], [-9.616, 7.693, 3.4], [0.0, 3.846, 4.76], [-7.693, 7.693, 4.76], [3.846, 3.846, 4.76], [-3.846, 3.846, 4.76], [-3.846, 7.693, 4.76], [-0.035, 5.764, 6.194], [-7.754, 9.603, 6.112], [0.011, 1.915, 6.087], [-3.812, 5.777, 6.087], [-7.66, 5.786, 6.153], [-5.828, 9.622, 7.415], [-1.855, 1.863, 7.468], [-5.659, 5.855, 7.493], [1.865, 1.891, 7.512], [-2.03, 5.843, 7.611], [-1.911, 3.786, 8.794], [-9.734, 7.637, 8.837], [-5.574, 7.823, 8.887], [1.968, 3.788, 8.889], [-5.748, 4.034, 9.012], [-7.659, 6.915, 9.634], [-3.813, 6.139, 10.02], [-3.79, 2.993, 9.948], [-0.022, 4.477, 9.995], [-3.752, 8.526, 10.441], [-7.765, 11.097, 10.409], [-6.026, 7.355, 11.699], [-9.255, 7.547, 11.731], [-1.88, 3.68, 11.945], [-5.089, 4.418, 11.965], [1.566, 3.333, 12.01], [-0.267, 1.43, 12.055], [-3.045, 6.205, 12.271], [-0.12, 5.788, 12.224], [-7.47, 9.57, 12.454], [-7.825, 5.228, 12.669], [-0.292, 3.181, 14.317], [-5.732, 9.27, 14.367], [-3.432, 3.89, 14.362], [-8.836, 9.982, 14.423], [-10.798, 8.089, 14.362], [-6.475, 4.656, 14.51], [-4.59, 6.594, 14.452], [1.615, 5.146, 14.361], [-7.668, 7.376, 14.444], [-1.527, 5.84, 14.507], [-0.747, 0.823, 16.655], [-9.218, 7.726, 16.685], [0.044, 5.45, 16.702], [-3.045, 6.226, 16.747], [-6.128, 6.974, 16.738], [1.168, 2.753, 16.672], [-7.293, 9.655, 16.718], [-1.887, 3.528, 16.705], [-4.948, 4.295, 16.778], [-4.209, 8.902, 16.759], [-8.827, 10.048, 18.954], [-5.736, 9.272, 19.01], [-0.371, 3.144, 18.97], [-3.435, 3.91, 19.035], [-6.498, 4.67, 19.057], [-10.748, 8.123, 18.963], [-7.663, 7.352, 19.019], [1.557, 5.068, 18.981], [-1.513, 5.836, 19.05], [-4.581, 6.595, 19.071]]}, "structure_relaxed_in_r2scan": {"lattice_angstrom": [[3.846, 3.846, 0.0], [-11.539, 7.693, 0.0], [4.468, -1.243, 36.546]], "species": ["Hf", "Hf", "Hf", "Hf", "Os", "Hf", "Os", "Os", "Os", "Os", "Os", "Os", "Hf", "Os", "Hf", "Os", "Hf", "Hf", "Hf", "Os", "Si", "Si", "Si", "Si", "Hf", "Si", "Si", "Si", "Si", "Si", "Si", "Si", "Si", "Si", "Si", "Si", "Si", "Si", "Si", "Si", "Si", "Si", "Si", "Si", "Si", "Si", "Si", "Si", "Si", "Si", "Si", "Si", "Si", "Si", "Si", "Si", "Si", "Si", "Si", "Si", "Si", "Si", "Si", "Si", "Si", "Si", "Si", "Si", "Si", "Si", "Si", "Si", "Si", "Si", "Si", "Si", "Si", "Si", "Si", "Si", "Si", "Si", "Si", "Si", "Si", "Si", "Si", "Si", "Si", "Si", "Si", "Si", "Si", "Si", "Si", "Si", "Si", "Si", "Si", "Si", "Si", "Si", "Si", "Os", "Si", "Hf", "Hf", "Hf", "Hf", "Hf", "Si", "Os", "Si", "Si", "Si", "Os", "Os", "Os", "Os", "Hf", "Os", "Hf", "Hf", "Hf", "Hf", "Os", "Os", "Os", "Os", "Os", "Hf", "Hf", "Hf", "Hf", "Hf", "Os", "Os", "Os", "Os", "Os", "Hf", "Hf", "Hf", "Hf", "Hf"], "cartesian_positions_angstrom": [[-3.279, 3.989, -15.357], [-0.174, 3.222, -15.32], [-8.623, 10.164, -15.223], [-6.364, 4.785, -15.26], [-1.341, 5.902, -15.292], [-5.551, 9.39, -15.158], [1.743, 5.155, -15.239], [-4.418, 6.699, -15.232], [-10.556, 8.245, -15.16], [-7.48, 7.474, -15.141], [-1.749, 3.608, -13.067], [-4.8, 4.335, -13.077], [-2.9, 6.245, -12.982], [1.359, 2.88, -12.972], [0.175, 5.539, -12.984], [-7.151, 9.825, -12.906], [-0.546, 0.972, -12.799], [-5.86, 7.062, -12.826], [-9.031, 7.824, -12.812], [-3.92, 8.978, -12.835], [-3.24, 3.794, -11.253], [-0.216, 3.482, -11.212], [-8.736, 10.354, -11.062], [-6.972, 8.594, -10.773], [-2.116, 7.914, -10.687], [-7.715, 6.264, -10.591], [-3.744, 5.84, -10.241], [-0.032, 5.624, -10.059], [-0.237, 1.515, -10.011], [-5.665, 9.593, -9.044], [1.81, 1.983, -8.955], [-5.773, 5.962, -8.92], [-1.952, 5.782, -8.696], [-2.039, 1.867, -8.63], [-9.595, 7.694, -7.635], [-5.767, 3.958, -7.503], [-5.724, 7.808, -7.499], [1.875, 3.764, -7.389], [-1.938, 3.843, -7.384], [3.885, 3.84, -6.161], [-3.829, 7.7, -6.124], [-7.702, 7.69, -6.174], [-0.018, 3.833, -6.058], [-3.872, 3.87, -6.102], [0.0, 1.923, -4.76], [-7.693, 5.77, -4.76], [-7.693, 9.616, -4.76], [0.0, 5.77, -4.76], [-3.846, 5.77, -4.76], [-5.77, 9.616, -3.4], [-1.923, 5.77, -3.4], [-5.77, 5.77, -3.4], [1.923, 1.923, -3.4], [-1.923, 1.923, -3.4], [-9.616, 7.693, -2.04], [-1.923, 7.693, -2.04], [-5.77, 7.693, -2.04], [1.923, 3.846, -2.04], [-1.923, 3.846, -2.04], [-3.846, 7.693, -0.68], [0.0, 3.846, -0.68], [-3.846, 3.846, -0.68], [-7.693, 7.693, -0.68], [3.846, 3.846, -0.68], [-7.693, 5.77, 0.68], [0.0, 5.77, 0.68], [-3.846, 5.77, 0.68], [-7.693, 9.616, 0.68], [0.0, 1.923, 0.68], [-1.923, 5.77, 2.04], [1.923, 1.923, 2.04], [-1.923, 1.923, 2.04], [-5.77, 5.77, 2.04], [-5.77, 9.616, 2.04], [-1.923, 7.693, 3.4], [1.923, 3.846, 3.4], [-1.923, 3.846, 3.4], [-5.77, 7.693, 3.4], [-9.616, 7.693, 3.4], [0.0, 3.846, 4.76], [-7.693, 7.693, 4.76], [3.846, 3.846, 4.76], [-3.846, 3.846, 4.76], [-3.846, 7.693, 4.76], [-0.055, 5.764, 6.199], [-7.758, 9.606, 6.101], [0.006, 1.911, 6.086], [-3.83, 5.778, 6.088], [-7.668, 5.785, 6.142], [-5.839, 9.636, 7.402], [-1.867, 1.851, 7.457], [-5.677, 5.868, 7.49], [1.865, 1.885, 7.503], [-2.047, 5.843, 7.62], [-1.919, 3.773, 8.789], [-9.684, 7.638, 8.831], [-5.554, 7.853, 8.849], [1.996, 3.777, 8.868], [-5.741, 4.067, 9.011], [-7.622, 6.926, 9.637], [-3.839, 6.138, 9.999], [-3.792, 2.957, 9.945], [-0.012, 4.431, 9.996], [-3.75, 8.504, 10.448], [-7.796, 11.108, 10.439], [-5.996, 7.404, 11.704], [-9.235, 7.514, 11.725], [-1.883, 3.644, 11.955], [-5.089, 4.398, 11.968], [1.579, 3.288, 12.019], [-0.292, 1.418, 12.063], [-3.031, 6.181, 12.243], [-0.091, 5.703, 12.193], [-7.422, 9.586, 12.449], [-7.798, 5.276, 12.663], [-0.279, 3.202, 14.308], [-5.701, 9.262, 14.398], [-3.408, 3.917, 14.364], [-8.808, 9.972, 14.41], [-10.771, 8.082, 14.349], [-6.432, 4.692, 14.49], [-4.553, 6.619, 14.436], [1.641, 5.16, 14.346], [-7.644, 7.397, 14.433], [-1.494, 5.856, 14.481], [-0.718, 0.842, 16.66], [-9.19, 7.742, 16.69], [0.07, 5.467, 16.696], [-3.013, 6.232, 16.735], [-6.095, 6.982, 16.737], [1.193, 2.766, 16.665], [-7.266, 9.675, 16.714], [-1.861, 3.543, 16.684], [-4.921, 4.308, 16.756], [-4.178, 8.913, 16.749], [-8.798, 10.064, 18.956], [-5.707, 9.284, 19.008], [-0.342, 3.155, 18.968], [-3.408, 3.926, 19.019], [-6.475, 4.683, 19.047], [-10.716, 8.139, 18.967], [-7.636, 7.361, 19.016], [1.587, 5.081, 18.977], [-1.484, 5.849, 19.033], [-4.555, 6.606, 19.07]]}}], "notes_on_the_results": {"notes": ["in 2 of its 3 cells the two crystals have mixed, so the interface isn't abrupt: the barrier there is that of the mixed layer found, and not of the contact's own crystal and face, and the interface energy includes the heat of that reaction, as far as this thin cell and short search let it go", "the search could add or remove atoms at the chemical potentials given, as if from a reservoir, and the interface energy includes what that gained; had the two crystals been their only source, with pure elements left over, the same cells would give 1.20 J/m², or less if those elements reacted in turn"]}, "run_times": ["structure search with the learned potential PET-MAD, 6 runs (111 to 180 atoms): 316 to 832 s each on 16 vCPUs (AMD EPYC, Intel Xeon).", "r²SCAN relaxation in our DFT code, 3 runs (145 to 180 atoms): 325 to 486 s each on 16 vCPUs (AMD EPYC).", "r²SCAN single point in our DFT code (171 atoms): 937 s on 16 vCPUs (AMD EPYC).", "r²SCAN single point in our DFT code, 2 runs (145 to 180 atoms): 261 to 377 s each on 16 vCPUs (AMD EPYC)."]}